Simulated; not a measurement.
{"formula": "Tb16B4Br23", "space_group": "C2/m", "property": "Bader charges", "method": {"name": "r²SCAN+rVV10, with Bader's analysis of the density", "program": "our DFT code", "known_error": "In our tests on ten compounds of lanthanides with 4f in the core, our DFT code's charge on the lanthanide was 0.03 to 0.08 e higher than VASP's, and no other element's differed by more."}, "notes": ["Sites are numbered by element in the order of the structure's list, and are given only where an element's atoms differ by 0.05 e or more.", "A Bader charge is not an oxidation state: in a salt it's usually smaller, and in an alloy it also counts how the atoms share the space.", "Our own script averages the atoms' charges, and gives any maximum of the density on a bond between two like atoms of a non-metal or metalloid to those atoms.", "Electrons between the atoms, as in an electride, count as an atom's unless the density has a maximum there.", "The remaining notes are on the crystal's structure and ground state.", "Tb is calculated as trivalent, with its 4f electrons held in the core, so their moment and levels are left out. Its PAW file is pslibrary's, regenerated with an added f projector that was set by agreement with VASP.", "Without a U, r²SCAN+rVV10 can turn an insulating oxide or halide with moments into a metal.", "r²SCAN+rVV10 can give a metal moments that are too large, or that the real one lacks, and can choose the wrong order."], "caution": "The crystal's structure or ground state is in some doubt; see the notes after the results.", "structure": {"cell": {"a": 17.463, "b": 11.994, "c": 11.891, "beta": 104.07}, "sites": [["Tb", "4i", 0.1859, 0, 0.7249], ["Tb", "4i", 0.4947, 0, 0.8479], ["Tb", "8j", 0.0007, 0.1918, 0.8463], ["Tb", "8j", 0.1499, 0.3496, 0.0625], ["Tb", "8j", 0.1624, 0.3513, 0.3744], ["B", "4g", 0, 0.3292, 0], ["B", "4i", 0.332, 0, 0.7705], ["Br", "2a", 0, 0, 0], ["Br", "4i", 0.0096, 0, 0.6836], ["Br", "4i", 0.3303, 0, 0.1163], ["Br", "4i", 0.3341, 0, 0.4432], ["Br", "8j", 0.0051, 0.3347, 0.6603], ["Br", "8j", 0.1662, 0.1616, 0.225], ["Br", "8j", 0.1677, 0.1704, 0.5552], ["Br", "8j", 0.1711, 0.168, 0.8945]], "relaxed_in": "r²SCAN+rVV10", "starting_structure": "a measured one from the Crystallography Open Database"}, "values": {"mean_charges_e": {"Tb": 1.64, "B": -2.33, "Br": -0.74}, "charges_of_unlike_sites_e": {"Tb1": 1.74, "Tb2": 1.53, "Tb3": 1.67, "Tb4": 1.55, "Tb5": 1.72, "Br1": -0.77, "Br2": -0.75, "Br3": -0.74, "Br4": -0.69, "Br5": -0.73, "Br6": -0.73, "Br7": -0.73, "Br8": -0.78}, "mean_basin_volumes_Å3": {"Tb": 17.7, "B": 23.2, "Br": 35.9}}, "ground_state": {"method": "r²SCAN+rVV10", "program": "our DFT code", "energy_above_hull_meV_per_atom": 1, "magnetic_order_without_4f_moments": "ferromagnetic", "kind_of_order_is_decided_in_this_method": false}, "notes_on_the_results": {"notes": ["The remaining notes are on the crystal's structure and ground state.", "The magnetic order is undecided, since a rougher run with opposed spins, which are slight within the atomic spheres, ended near or below parallel spins and wasn't followed up."]}, "run_times": {"this_property": ["Our DFT code, r²SCAN+rVV10 single point with Bader charges (43 atoms, 84 k-points, spin-polarised): 4.8 min on 16 vCPUs (AMD EPYC)."]}}